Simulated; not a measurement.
{"formula": "Y3Sc3In2", "space_group": "Pmmm", "property": "relaxed structure and formation energy", "method": {"name": "r²SCAN", "program": "dft", "known_error": "On alloys and other crystals with few anions or none in our tests, it missed measured formation enthalpies by 0.05 eV per atom and volumes by 1.5% on average. Its competing phases and elements may have used any of our builds. Put on one zero, their energies agreed within 0.13 meV per atom in nine of ten, but about one magnetic run in fifty ended in another state."}, "notes": ["A learned potential took the relaxation's first steps, and DFT finished it. No distortion of lower symmetry was looked for, except any that an order of spins or orbitals brings, so the crystal may be unstable against one.", "The hull is built from a list of measured and predicted phases of these elements, in the same method. Most of those were relaxed by a learned potential and then loosely by DFT, which in a few left the potential's cell as it was.", "In our tests the cohesive energies of 22 transition metals missed by 0.4 eV per atom on average, and a compound carries its elements' errors in proportion.", "The states at the Fermi level are averaged over about 0.1 eV.", "A label such as Y1 counts that element's sites, in the structure's order.", "The formation energy is relative to hcp Y (ferromagnetic in r²SCAN, unlike the real metal; the moments lower that metal by about 40 meV per Y atom), hcp Sc (ferromagnetic in r²SCAN, unlike the real metal; the moments lower that metal by about 40 meV per Sc atom) and tetragonal In.", "Our list of phases has no other structure of this formula, so none was compared.", "r²SCAN can give a metal moments that are too large, or that the real one lacks, and can choose the wrong order."], "values": {"formation_energy_eV_per_atom": -0.331, "energy_above_hull_meV_per_atom": 45, "cohesive_energy_eV_per_atom": 3.99, "band_gap_eV": 0.0, "states_at_fermi_level_per_eV_per_atom": 0.78, "unenhanced_sommerfeld_coefficient_mJ_per_K2_per_mol_of_atoms": 1.85, "density_g_per_cm3": 5.02, "volume_Å3_per_atom": 26.09, "magnetic_order": "ferromagnetic", "kind_of_order_is_decided_in_this_method": true, "net_moment_μB_per_formula_unit": 3.65, "dimensions_of_bonding": 3, "is_polar": false, "nearest_neighbours_Å": {"Sc–Sc": 3.27, "Y–Sc": 3.27, "Y–In": 3.29, "Y–Y": 3.35}, "neighbours": {"Y1": "4 Y at 3.35 Å, 4 In at 3.35 Å and 4 Sc at 3.38 Å [cuboctahedron]", "Y2": "8 Sc (4 at 3.27 and 4 at 3.35 Å) and 4 In at 3.29 Å [cuboctahedron]", "Y3": "4 Y at 3.35 Å, 4 In at 3.35 Å and 4 Sc at 3.37 Å [cuboctahedron]", "Sc1": "4 Sc at 3.27 Å, 4 In at 3.30 Å and 4 Y at 3.35 Å [cuboctahedron]", "Sc2": "2 Sc at 3.27 Å, 6 Y (2 at 3.27, 2 at 3.37 and 2 at 3.38 Å) and 4 In at 3.35 Å [cuboctahedron]", "In": "6 Y (2 at 3.29 and 4 at 3.35 Å) and 6 Sc (2 at 3.30 and 4 at 3.35 Å) [cuboctahedron]"}, "lowest_mixture_of_other_formulas": [{"formula": "Sc3In", "space_group": "P6_3/mmc", "share_of_atoms": 0.5, "formation_energy_eV_per_atom": -0.382, "structure_is_from": "the Materials Project"}, {"formula": "Y2In", "space_group": "P6_3/mmc", "share_of_atoms": 0.375, "formation_energy_eV_per_atom": -0.495, "structure_is_from": "the Materials Project"}, {"formula": "Y", "share_of_atoms": 0.125}], "energy_above_that_mixture_meV_per_atom": 45}, "structure": {"cell": {"a": 4.739, "b": 4.725, "c": 9.321}, "sites": [["Y", "1a", 0, 0, 0], ["Y", "1c", 0, 0, 0.5], ["Y", "1f", 0.5, 0.5, 0], ["Sc", "1h", 0.5, 0.5, 0.5], ["Sc", "2s", 0.5, 0, 0.2581], ["In", "2r", 0, 0.5, 0.2543]], "relaxed_in": "r²SCAN", "before_relaxation": {"source": "a calculated one from the Alexandria database", "space_group": "Pmmm", "cell": {"a": 4.708, "b": 4.714, "c": 9.346}, "sites": [["Y", "1a", 0, 0, 0], ["Y", "1c", 0, 0, 0.5], ["Y", "1f", 0.5, 0.5, 0], ["Sc", "1h", 0.5, 0.5, 0.5], ["Sc", "2s", 0.5, 0, 0.2569], ["In", "2r", 0, 0.5, 0.2548]]}}, "run_times": {"relaxation_and_ground_state": ["The learned potential PET-MAD, first guess at the structure, which DFT may not use (8 atoms): 16 s on 4 vCPUs (AMD EPYC).", "r²SCAN single point, 14 runs (8 atoms): from 11 s (216 k-points, light settings) to 37 s (216 k-points, spin-polarised, light settings) on 4 vCPUs, summing to 5.5 min.", "r²SCAN single point (8 atoms, 448 k-points, spin-polarised): 16 s on 16 vCPUs (AMD EPYC).", "r²SCAN relaxation, 2 runs (8 atoms, 180 k-points): 9 s (5 steps) and 14 s (spin-polarised, 4 steps) on 16 vCPUs (AMD EPYC).", "r²SCAN single point with band energies (8 atoms, 448 k-points, bands at 203 k-points, spin-polarised): 21 s on 16 vCPUs (AMD EPYC).", "Together these used 39 vCPU-minutes."]}}